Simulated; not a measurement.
{"series": "Cl on N's site in cubic BN, at each charge, as a scatterer of heat", "what_changes": "the charge", "about": "These values are gathered from the members' own records, and the series may have further members that aren't given here. A pair of members is compared in the methods that have both. The methods disagree on it if two put it in opposite orders, each by more than any stated margin, and it's otherwise too close to tell if one is within that margin. Signs are counted likewise. A percentage is null where the mean size is within the margin. Agreement between methods doesn't show that they're right.", "quantities": [{"quantity": "the thermal resistivity that 1e20 defects per cm³ add at 300 K, in m K/kW", "methods_and_checks": ["Each value is from VASP's force constants in that method, our T-matrix for one defect, and phono3py's Boltzmann equation, with our own sum over the three lowest branches. HSE06 and PBEsol take part of their force constants from r²SCAN, so the three aren't independent. Scattering by free carriers is left out, and for dopants that give them the measured added resistivity is typically four times r²SCAN's. For other impurities r²SCAN's is typically off by a factor of 1.6, either way. Both missed our pass mark of 1.5. Defects nearly always lower the conductivity, so the tally of signs says little here."], "members": [{"member": "a charge of +2", "r²SCAN": 1.18, "HSE06": 1.08, "PBEsol": 1.14}, {"member": "a charge of +1", "note": "It's rough in PBEsol, for a reason that its own record gives.", "r²SCAN": 1.4, "HSE06": 1.28, "PBEsol": 2.13}, {"member": "a charge of 0", "r²SCAN": 1.8, "HSE06": 1.64, "PBEsol": 1.85}], "agreement": {"all methods": {"on_each_member's_sign": {"agree": 3, "disagree": 0}, "on_each_pair's_order": {"agree": 2, "disagree": 1}}, "HSE06 against r²SCAN": {"on_each_member's_sign": {"agree": 3, "disagree": 0}, "on_each_pair's_order": {"agree": 3, "disagree": 0}, "mean_difference": -0.127, "mean_absolute_difference_as_percent_of_the_mean_size": 8.7, "mean_absolute_difference_in_changes_between_members_as_percent_of_their_mean_size": 9.7}, "PBEsol against r²SCAN": {"on_each_member's_sign": {"agree": 3, "disagree": 0}, "on_each_pair's_order": {"agree": 2, "disagree": 1}, "mean_difference": 0.247, "mean_absolute_difference_as_percent_of_the_mean_size": 18.7, "mean_absolute_difference_in_changes_between_members_as_percent_of_their_mean_size": 124.2}}}, {"quantity": "the fall in the conductivity, as a mean over directions, at 300 K with 1e20 defects per cm³, in per cent", "methods_and_checks": ["Each value is from VASP's force constants in that method, our T-matrix for one defect, and phono3py's Boltzmann equation, with our own sum over the three lowest branches. HSE06 and PBEsol take part of their force constants from r²SCAN, so the three aren't independent. Scattering by free carriers is left out, and for dopants that give them the measured added resistivity is typically four times r²SCAN's. For other impurities r²SCAN's is typically off by a factor of 1.6, either way. Both missed our pass mark of 1.5. Defects nearly always lower the conductivity, so the tally of signs says little here."], "members": [{"member": "a charge of +2", "r²SCAN": 48.3, "HSE06": 48.8, "PBEsol": 49.1}, {"member": "a charge of +1", "note": "It's rough in PBEsol, for a reason that its own record gives.", "r²SCAN": 52.5, "HSE06": 53.0, "PBEsol": 64.2}, {"member": "a charge of 0", "r²SCAN": 58.7, "HSE06": 59.0, "PBEsol": 61.0}], "agreement": {"margin": 1.0, "all methods": {"on_each_member's_sign": {"agree": 3, "disagree": 0}, "on_each_pair's_order": {"agree": 2, "disagree": 1}}, "HSE06 against r²SCAN": {"on_each_member's_sign": {"agree": 3, "disagree": 0}, "on_each_pair's_order": {"agree": 3, "disagree": 0}, "mean_difference": 0.433, "mean_absolute_difference_as_percent_of_the_mean_size": 0.8, "mean_absolute_difference_in_changes_between_members_as_percent_of_their_mean_size": 1.9}, "PBEsol against r²SCAN": {"on_each_member's_sign": {"agree": 3, "disagree": 0}, "on_each_pair's_order": {"agree": 2, "disagree": 1}, "mean_difference": 4.93, "mean_absolute_difference_as_percent_of_the_mean_size": 9.3, "mean_absolute_difference_in_changes_between_members_as_percent_of_their_mean_size": 104.8}}}, {"quantity": "the guest's mean stiffness against being moved alone, as a change in per cent from that of the atom that it replaces", "methods_and_checks": ["Each value is from VASP's force constants in that method, our T-matrix for one defect, and phono3py's Boltzmann equation, with our own sum over the three lowest branches. HSE06 and PBEsol take part of their force constants from r²SCAN, so the three aren't independent. Scattering by free carriers is left out, and for dopants that give them the measured added resistivity is typically four times r²SCAN's. For other impurities r²SCAN's is typically off by a factor of 1.6, either way. Both missed our pass mark of 1.5."], "members": [{"member": "a charge of +2", "r²SCAN": -27.0, "HSE06": -27.0, "PBEsol": -27.0}, {"member": "a charge of +1", "note": "It's rough in PBEsol, for a reason that its own record gives.", "r²SCAN": -29.0, "HSE06": -30.0, "PBEsol": -39.0}, {"member": "a charge of 0", "r²SCAN": -26.0, "HSE06": -27.0, "PBEsol": -28.0}], "agreement": {"margin": 2.0, "all methods": {"on_each_member's_sign": {"agree": 3, "disagree": 0}, "on_each_pair's_order": {"agree": 1, "disagree": 0, "too_close_to_tell": 2}}, "HSE06 against r²SCAN": {"on_each_member's_sign": {"agree": 3, "disagree": 0}, "on_each_pair's_order": {"agree": 1, "disagree": 0, "too_close_to_tell": 2}, "mean_difference": -0.667, "mean_absolute_difference_as_percent_of_the_mean_size": 2.4, "mean_absolute_difference_in_changes_between_members_as_percent_of_their_mean_size": null}, "PBEsol against r²SCAN": {"on_each_member's_sign": {"agree": 3, "disagree": 0}, "on_each_pair's_order": {"agree": 1, "disagree": 0, "too_close_to_tell": 2}, "mean_difference": -4.0, "mean_absolute_difference_as_percent_of_the_mean_size": 14.6, "mean_absolute_difference_in_changes_between_members_as_percent_of_their_mean_size": null}}}]}